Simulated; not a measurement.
{"series": "A free film of a compound in the phase polar orthorhombic (Pca2₁) with (010) faces, 6 layers of cations thick, at its crystal's own lattice, with 2 × (NH3 taken up) on each face of the cell", "what_changes": "the compound", "about": "These values are gathered from the members' own records, and the series may have further members that aren't given here. A pair of members is compared in the methods that have both. The methods disagree on it if two put it in opposite orders, each by more than any stated margin, and it's otherwise too close to tell if one is within that margin. Signs are counted likewise. A percentage is null where the mean size is within the margin. Agreement between methods doesn't show that they're right.", "quantities": [{"quantity": "the mean surface energy of its two faces, against free NH3 at 0 K, in J/m²", "methods_and_checks": ["Single points, in VASP unless another code is named, on r²SCAN+rVV10 structures that the learned potential PET-MAD searched, at 0 K with static nuclei. One-shot HSE06 is HSE06's energy and levels on r²SCAN+rVV10's orbitals, without self-consistency. r²SCAN+rVV10's adsorption energies of water, with no vibrations, against 10 heats measured on oxides' powders: 39% off on average (our mark is 25%), and 10 are too large in size; the changes between them are 59% off (mark 50%), and 26 of 33 go the right way. This missed our marks. r²SCAN+rVV10's adsorption energies of water and ammonia, with no vibrations, against 6 from thermal desorption off single faces of TiO2 and MgO: 24% off on average (our mark is 25%), and 5 are too large in size; the changes between them are 40% off (mark 50%), and 6 of 6 go the right way. This met our marks. r²SCAN+rVV10's surface energies with water, against 7 measured on powders: 62% off on average (our mark is 25%), and 0 are too large in size; the changes between them are 92% off (mark 50%), and 13 of 17 go the right way. This missed our marks. A search with twice the effort, from another seed, found a lower form, by over 0.02 J/m², in 3 of 34 films with an ending or moved ions that keep their phase. The largest gain was 0.09 J/m², or 8% of their mean surface energy. The records give the forms so found, but a film with no such start may have missed as much."], "members": [{"member": "HfO2", "note": "The first empty level of the film lies so near the vacuum's that it may be a state of the vacuum. The bare film that its change counts from is only metastable, 0.44 J/m² over one that has left the phase, in r²SCAN+rVV10.", "r²SCAN+rVV10": 0.513, "r²SCAN": 0.509, "PBEsol": 0.337, "LDA": 0.03, "one-shot HSE06": 0.619, "HSE06": 0.611}, {"member": "ZrO2", "note": "The first empty level of the film lies so near the vacuum's that it may be a state of the vacuum. The bare film that its change counts from is only metastable, 0.37 J/m² over one that has left the phase, in r²SCAN+rVV10.", "r²SCAN+rVV10": 0.467, "r²SCAN": 0.467, "PBEsol": 0.309, "LDA": 0.027, "one-shot HSE06": 0.58, "HSE06": 0.573}, {"member": "Hf0.5Zr0.5O2", "note": "The first empty level of the film lies so near the vacuum's that it may be a state of the vacuum. The bare film that its change counts from is only metastable, 0.40 J/m² over one that has left the phase, in r²SCAN+rVV10.", "r²SCAN+rVV10": 0.489, "r²SCAN": 0.487, "PBEsol": 0.323, "LDA": 0.03, "one-shot HSE06": 0.598, "HSE06": 0.591}], "agreement": {"margin": 0.02, "all methods": {"on_each_member's_sign": {"agree": 3, "disagree": 0}, "on_each_pair's_order": {"agree": 0, "disagree": 0, "too_close_to_tell": 3}}, "r²SCAN against r²SCAN+rVV10": {"on_each_member's_sign": {"agree": 3, "disagree": 0}, "on_each_pair's_order": {"agree": 2, "disagree": 0, "too_close_to_tell": 1}, "mean_difference": -0.002, "mean_absolute_difference_as_percent_of_the_mean_size": 0.4, "mean_absolute_difference_in_changes_between_members_as_percent_of_their_mean_size": 8.7}, "PBEsol against r²SCAN+rVV10": {"on_each_member's_sign": {"agree": 3, "disagree": 0}, "on_each_pair's_order": {"agree": 1, "disagree": 0, "too_close_to_tell": 2}, "mean_difference": -0.167, "mean_absolute_difference_as_percent_of_the_mean_size": 34.0, "mean_absolute_difference_in_changes_between_members_as_percent_of_their_mean_size": 39.1}, "LDA against r²SCAN+rVV10": {"on_each_member's_sign": {"agree": 3, "disagree": 0}, "on_each_pair's_order": {"agree": 0, "disagree": 0, "too_close_to_tell": 3}, "mean_difference": -0.461, "mean_absolute_difference_as_percent_of_the_mean_size": 94.1, "mean_absolute_difference_in_changes_between_members_as_percent_of_their_mean_size": 93.5}, "one-shot HSE06 against r²SCAN+rVV10": {"on_each_member's_sign": {"agree": 3, "disagree": 0}, "on_each_pair's_order": {"agree": 2, "disagree": 0, "too_close_to_tell": 1}, "mean_difference": 0.109, "mean_absolute_difference_as_percent_of_the_mean_size": 22.3, "mean_absolute_difference_in_changes_between_members_as_percent_of_their_mean_size": 15.2}, "HSE06 against r²SCAN+rVV10": {"on_each_member's_sign": {"agree": 3, "disagree": 0}, "on_each_pair's_order": {"agree": 1, "disagree": 0, "too_close_to_tell": 2}, "mean_difference": 0.102, "mean_absolute_difference_as_percent_of_the_mean_size": 20.8, "mean_absolute_difference_in_changes_between_members_as_percent_of_their_mean_size": 17.4}}}, {"quantity": "the film's energy over the compound's usual crystal, against free NH3 at 0 K, in meV per cation", "methods_and_checks": ["Single points, in VASP unless another code is named, on r²SCAN+rVV10 structures that the learned potential PET-MAD searched, at 0 K with static nuclei. One-shot HSE06 is HSE06's energy and levels on r²SCAN+rVV10's orbitals, without self-consistency. r²SCAN+rVV10's adsorption energies of water, with no vibrations, against 10 heats measured on oxides' powders: 39% off on average (our mark is 25%), and 10 are too large in size; the changes between them are 59% off (mark 50%), and 26 of 33 go the right way. This missed our marks. r²SCAN+rVV10's adsorption energies of water and ammonia, with no vibrations, against 6 from thermal desorption off single faces of TiO2 and MgO: 24% off on average (our mark is 25%), and 5 are too large in size; the changes between them are 40% off (mark 50%), and 6 of 6 go the right way. This met our marks. r²SCAN+rVV10's surface energies with water, against 7 measured on powders: 62% off on average (our mark is 25%), and 0 are too large in size; the changes between them are 92% off (mark 50%), and 13 of 17 go the right way. This missed our marks. A search with twice the effort, from another seed, found a lower form, by over 0.02 J/m², in 3 of 34 films with an ending or moved ions that keep their phase. The largest gain was 0.09 J/m², or 8% of their mean surface energy. The records give the forms so found, but a film with no such start may have missed as much."], "members": [{"member": "HfO2", "note": "The first empty level of the film lies so near the vacuum's that it may be a state of the vacuum. The bare film that its change counts from is only metastable, 0.44 J/m² over one that has left the phase, in r²SCAN+rVV10.", "r²SCAN+rVV10": 185.3, "r²SCAN": 201.1, "PBEsol": 152.3, "LDA": 56.7, "one-shot HSE06": 241.3, "HSE06": 239.7}, {"member": "ZrO2", "note": "The first empty level of the film lies so near the vacuum's that it may be a state of the vacuum. The bare film that its change counts from is only metastable, 0.37 J/m² over one that has left the phase, in r²SCAN+rVV10.", "r²SCAN+rVV10": 165.1, "r²SCAN": 180.1, "PBEsol": 138.5, "LDA": 47.6, "one-shot HSE06": 224.2, "HSE06": 222.5}, {"member": "Hf0.5Zr0.5O2", "note": "The first empty level of the film lies so near the vacuum's that it may be a state of the vacuum. The bare film that its change counts from is only metastable, 0.40 J/m² over one that has left the phase, in r²SCAN+rVV10.", "r²SCAN+rVV10": 173.9, "r²SCAN": 189.1, "PBEsol": 144.4, "LDA": 51.5, "one-shot HSE06": 231.3, "HSE06": 229.7}], "agreement": {"margin": 3.0, "all methods": {"on_each_member's_sign": {"agree": 3, "disagree": 0}, "on_each_pair's_order": {"agree": 3, "disagree": 0}}, "r²SCAN against r²SCAN+rVV10": {"on_each_member's_sign": {"agree": 3, "disagree": 0}, "on_each_pair's_order": {"agree": 3, "disagree": 0}, "mean_difference": 15.3, "mean_absolute_difference_as_percent_of_the_mean_size": 8.8, "mean_absolute_difference_in_changes_between_members_as_percent_of_their_mean_size": 4.0}, "PBEsol against r²SCAN+rVV10": {"on_each_member's_sign": {"agree": 3, "disagree": 0}, "on_each_pair's_order": {"agree": 3, "disagree": 0}, "mean_difference": -29.7, "mean_absolute_difference_as_percent_of_the_mean_size": 17.0, "mean_absolute_difference_in_changes_between_members_as_percent_of_their_mean_size": 31.7}, "LDA against r²SCAN+rVV10": {"on_each_member's_sign": {"agree": 3, "disagree": 0}, "on_each_pair's_order": {"agree": 3, "disagree": 0}, "mean_difference": -123.0, "mean_absolute_difference_as_percent_of_the_mean_size": 70.3, "mean_absolute_difference_in_changes_between_members_as_percent_of_their_mean_size": 55.0}, "one-shot HSE06 against r²SCAN+rVV10": {"on_each_member's_sign": {"agree": 3, "disagree": 0}, "on_each_pair's_order": {"agree": 3, "disagree": 0}, "mean_difference": 57.5, "mean_absolute_difference_as_percent_of_the_mean_size": 32.9, "mean_absolute_difference_in_changes_between_members_as_percent_of_their_mean_size": 15.3}, "HSE06 against r²SCAN+rVV10": {"on_each_member's_sign": {"agree": 3, "disagree": 0}, "on_each_pair's_order": {"agree": 3, "disagree": 0}, "mean_difference": 55.9, "mean_absolute_difference_as_percent_of_the_mean_size": 32.0, "mean_absolute_difference_in_changes_between_members_as_percent_of_their_mean_size": 14.9}}}, {"quantity": "the film's gap, in eV", "methods_and_checks": ["Single points, in VASP unless another code is named, on r²SCAN+rVV10 structures that the learned potential PET-MAD searched, at 0 K with static nuclei. One-shot HSE06 is HSE06's energy and levels on r²SCAN+rVV10's orbitals, without self-consistency. The crystals' ionisation energies in HSE06, one-shot or self-consistent, against 9 from photoemission on oxides and GaN: 7% off on average (our mark is 10%), and 3 are too large in size; the changes between them are 71% off (mark 50%), and 24 of 27 go the right way. This missed our marks. A search with twice the effort, from another seed, found a lower form, by over 0.02 J/m², in 3 of 34 films with an ending or moved ions that keep their phase. The largest gain was 0.09 J/m², or 8% of their mean surface energy. The records give the forms so found, but a film with no such start may have missed as much. With hydrogen on the faces, the levels depend on which of several nearly tied arrangements is lowest. In 33 of our first 94 watered films with several forms, those within 0.1 eV of each other differed by over 0.5 eV in the vacuum's step, and by up to 1.9 eV, or 30% of an ionisation energy. One-shot gaps are wider than self-consistent ones by 10% in TiO2, 32% in CeO2, and within 5% of them in our other compounds that had both."], "members": [{"member": "HfO2", "note": "The first empty level of the film lies so near the vacuum's that it may be a state of the vacuum. The bare film that its change counts from is only metastable, 0.44 J/m² over one that has left the phase, in r²SCAN+rVV10.", "r²SCAN+rVV10": 4.12, "one-shot HSE06": 4.74, "HSE06": 4.65}, {"member": "ZrO2", "note": "The first empty level of the film lies so near the vacuum's that it may be a state of the vacuum. The bare film that its change counts from is only metastable, 0.37 J/m² over one that has left the phase, in r²SCAN+rVV10.", "r²SCAN+rVV10": 4.14, "one-shot HSE06": 4.78, "HSE06": 4.69}, {"member": "Hf0.5Zr0.5O2", "note": "The first empty level of the film lies so near the vacuum's that it may be a state of the vacuum. The bare film that its change counts from is only metastable, 0.40 J/m² over one that has left the phase, in r²SCAN+rVV10.", "r²SCAN+rVV10": 4.13, "one-shot HSE06": 4.77, "HSE06": 4.67}], "agreement": {"margin": 0.05, "all methods": {"on_each_member's_sign": {"agree": 3, "disagree": 0}, "on_each_pair's_order": {"agree": 0, "disagree": 0, "too_close_to_tell": 3}}, "one-shot HSE06 against r²SCAN+rVV10": {"on_each_member's_sign": {"agree": 3, "disagree": 0}, "on_each_pair's_order": {"agree": 0, "disagree": 0, "too_close_to_tell": 3}, "mean_difference": 0.633, "mean_absolute_difference_as_percent_of_the_mean_size": 15.3, "mean_absolute_difference_in_changes_between_members_as_percent_of_their_mean_size": null}, "HSE06 against r²SCAN+rVV10": {"on_each_member's_sign": {"agree": 3, "disagree": 0}, "on_each_pair's_order": {"agree": 0, "disagree": 0, "too_close_to_tell": 3}, "mean_difference": 0.54, "mean_absolute_difference_as_percent_of_the_mean_size": 13.1, "mean_absolute_difference_in_changes_between_members_as_percent_of_their_mean_size": null}}}, {"quantity": "the crystal's ionisation energy through the film's faces, as their mean, in eV", "methods_and_checks": ["Single points, in VASP unless another code is named, on r²SCAN+rVV10 structures that the learned potential PET-MAD searched, at 0 K with static nuclei. One-shot HSE06 is HSE06's energy and levels on r²SCAN+rVV10's orbitals, without self-consistency. The crystals' ionisation energies in HSE06, one-shot or self-consistent, against 9 from photoemission on oxides and GaN: 7% off on average (our mark is 10%), and 3 are too large in size; the changes between them are 71% off (mark 50%), and 24 of 27 go the right way. This missed our marks. A search with twice the effort, from another seed, found a lower form, by over 0.02 J/m², in 3 of 34 films with an ending or moved ions that keep their phase. The largest gain was 0.09 J/m², or 8% of their mean surface energy. The records give the forms so found, but a film with no such start may have missed as much. With hydrogen on the faces, the levels depend on which of several nearly tied arrangements is lowest. In 33 of our first 94 watered films with several forms, those within 0.1 eV of each other differed by over 0.5 eV in the vacuum's step, and by up to 1.9 eV, or 30% of an ionisation energy. One-shot gaps are wider than self-consistent ones by 10% in TiO2, 32% in CeO2, and within 5% of them in our other compounds that had both."], "members": [{"member": "HfO2", "note": "The first empty level of the film lies so near the vacuum's that it may be a state of the vacuum. The bare film that its change counts from is only metastable, 0.44 J/m² over one that has left the phase, in r²SCAN+rVV10.", "r²SCAN+rVV10": 4.52, "one-shot HSE06": 5.27, "HSE06": 5.19}, {"member": "ZrO2", "note": "The first empty level of the film lies so near the vacuum's that it may be a state of the vacuum. The bare film that its change counts from is only metastable, 0.37 J/m² over one that has left the phase, in r²SCAN+rVV10.", "r²SCAN+rVV10": 4.54, "one-shot HSE06": 5.29, "HSE06": 5.22}, {"member": "Hf0.5Zr0.5O2", "note": "The first empty level of the film lies so near the vacuum's that it may be a state of the vacuum. The bare film that its change counts from is only metastable, 0.40 J/m² over one that has left the phase, in r²SCAN+rVV10.", "r²SCAN+rVV10": 4.52, "one-shot HSE06": 5.27, "HSE06": 5.19}], "agreement": {"margin": 0.05, "all methods": {"on_each_member's_sign": {"agree": 3, "disagree": 0}, "on_each_pair's_order": {"agree": 0, "disagree": 0, "too_close_to_tell": 3}}, "one-shot HSE06 against r²SCAN+rVV10": {"on_each_member's_sign": {"agree": 3, "disagree": 0}, "on_each_pair's_order": {"agree": 0, "disagree": 0, "too_close_to_tell": 3}, "mean_difference": 0.75, "mean_absolute_difference_as_percent_of_the_mean_size": 16.6, "mean_absolute_difference_in_changes_between_members_as_percent_of_their_mean_size": null}, "HSE06 against r²SCAN+rVV10": {"on_each_member's_sign": {"agree": 3, "disagree": 0}, "on_each_pair's_order": {"agree": 0, "disagree": 0, "too_close_to_tell": 3}, "mean_difference": 0.673, "mean_absolute_difference_as_percent_of_the_mean_size": 14.9, "mean_absolute_difference_in_changes_between_members_as_percent_of_their_mean_size": null}}}, {"quantity": "the energy of the change from the bare film, against free NH3 at 0 K, in eV for each (NH3 taken up)", "methods_and_checks": ["Single points, in VASP unless another code is named, on r²SCAN+rVV10 structures that the learned potential PET-MAD searched, at 0 K with static nuclei. One-shot HSE06 is HSE06's energy and levels on r²SCAN+rVV10's orbitals, without self-consistency. r²SCAN+rVV10's adsorption energies of water, with no vibrations, against 10 heats measured on oxides' powders: 39% off on average (our mark is 25%), and 10 are too large in size; the changes between them are 59% off (mark 50%), and 26 of 33 go the right way. This missed our marks. r²SCAN+rVV10's adsorption energies of water and ammonia, with no vibrations, against 6 from thermal desorption off single faces of TiO2 and MgO: 24% off on average (our mark is 25%), and 5 are too large in size; the changes between them are 40% off (mark 50%), and 6 of 6 go the right way. This met our marks. r²SCAN+rVV10's surface energies with water, against 7 measured on powders: 62% off on average (our mark is 25%), and 0 are too large in size; the changes between them are 92% off (mark 50%), and 13 of 17 go the right way. This missed our marks. A search with twice the effort, from another seed, found a lower form, by over 0.02 J/m², in 3 of 34 films with an ending or moved ions that keep their phase. The largest gain was 0.09 J/m², or 8% of their mean surface energy. The records give the forms so found, but a film with no such start may have missed as much."], "members": [{"member": "HfO2", "note": "The first empty level of the film lies so near the vacuum's that it may be a state of the vacuum. The bare film that its change counts from is only metastable, 0.44 J/m² over one that has left the phase, in r²SCAN+rVV10.", "r²SCAN+rVV10": -1.492, "r²SCAN": -1.291, "PBEsol": -1.296, "LDA": -1.726, "one-shot HSE06": -1.08, "HSE06": -1.082}, {"member": "ZrO2", "note": "The first empty level of the film lies so near the vacuum's that it may be a state of the vacuum. The bare film that its change counts from is only metastable, 0.37 J/m² over one that has left the phase, in r²SCAN+rVV10.", "r²SCAN+rVV10": -1.36, "r²SCAN": -1.168, "PBEsol": -1.171, "LDA": -1.592, "one-shot HSE06": -0.977, "HSE06": -0.981}, {"member": "Hf0.5Zr0.5O2", "note": "The first empty level of the film lies so near the vacuum's that it may be a state of the vacuum. The bare film that its change counts from is only metastable, 0.40 J/m² over one that has left the phase, in r²SCAN+rVV10.", "r²SCAN+rVV10": -1.419, "r²SCAN": -1.222, "PBEsol": -1.229, "LDA": -1.654, "one-shot HSE06": -1.024, "HSE06": -1.026}], "agreement": {"margin": 0.03, "all methods": {"on_each_member's_sign": {"agree": 3, "disagree": 0}, "on_each_pair's_order": {"agree": 3, "disagree": 0}}, "r²SCAN against r²SCAN+rVV10": {"on_each_member's_sign": {"agree": 3, "disagree": 0}, "on_each_pair's_order": {"agree": 3, "disagree": 0}, "mean_difference": 0.197, "mean_absolute_difference_as_percent_of_the_mean_size": 13.8, "mean_absolute_difference_in_changes_between_members_as_percent_of_their_mean_size": 6.8}, "PBEsol against r²SCAN+rVV10": {"on_each_member's_sign": {"agree": 3, "disagree": 0}, "on_each_pair's_order": {"agree": 3, "disagree": 0}, "mean_difference": 0.192, "mean_absolute_difference_as_percent_of_the_mean_size": 13.5, "mean_absolute_difference_in_changes_between_members_as_percent_of_their_mean_size": 5.3}, "LDA against r²SCAN+rVV10": {"on_each_member's_sign": {"agree": 3, "disagree": 0}, "on_each_pair's_order": {"agree": 3, "disagree": 0}, "mean_difference": -0.234, "mean_absolute_difference_as_percent_of_the_mean_size": 16.4, "mean_absolute_difference_in_changes_between_members_as_percent_of_their_mean_size": 2.3}, "one-shot HSE06 against r²SCAN+rVV10": {"on_each_member's_sign": {"agree": 3, "disagree": 0}, "on_each_pair's_order": {"agree": 3, "disagree": 0}, "mean_difference": 0.397, "mean_absolute_difference_as_percent_of_the_mean_size": 27.9, "mean_absolute_difference_in_changes_between_members_as_percent_of_their_mean_size": 22.0}, "HSE06 against r²SCAN+rVV10": {"on_each_member's_sign": {"agree": 3, "disagree": 0}, "on_each_pair's_order": {"agree": 3, "disagree": 0}, "mean_difference": 0.394, "mean_absolute_difference_as_percent_of_the_mean_size": 27.7, "mean_absolute_difference_in_changes_between_members_as_percent_of_their_mean_size": 23.5}}}, {"quantity": "the mean surface stress, in N/m", "methods_and_checks": ["Single points, in VASP unless another code is named, on r²SCAN+rVV10 structures that the learned potential PET-MAD searched, at 0 K with static nuclei. One-shot HSE06 is HSE06's energy and levels on r²SCAN+rVV10's orbitals, without self-consistency. It hasn't been checked against measurements. A search with twice the effort, from another seed, found a lower form, by over 0.02 J/m², in 3 of 34 films with an ending or moved ions that keep their phase. The largest gain was 0.09 J/m², or 8% of their mean surface energy. The records give the forms so found, but a film with no such start may have missed as much."], "members": [{"member": "HfO2", "note": "The first empty level of the film lies so near the vacuum's that it may be a state of the vacuum. The bare film that its change counts from is only metastable, 0.44 J/m² over one that has left the phase, in r²SCAN+rVV10.", "r²SCAN+rVV10": -1.11}, {"member": "ZrO2", "note": "The first empty level of the film lies so near the vacuum's that it may be a state of the vacuum. The bare film that its change counts from is only metastable, 0.37 J/m² over one that has left the phase, in r²SCAN+rVV10.", "r²SCAN+rVV10": -0.81}, {"member": "Hf0.5Zr0.5O2", "note": "The first empty level of the film lies so near the vacuum's that it may be a state of the vacuum. The bare film that its change counts from is only metastable, 0.40 J/m² over one that has left the phase, in r²SCAN+rVV10.", "r²SCAN+rVV10": -0.94}]}, {"quantity": "the polar shift in the film's middle, as a percentage of the crystal's", "methods_and_checks": ["Single points, in VASP unless another code is named, on r²SCAN+rVV10 structures that the learned potential PET-MAD searched, at 0 K with static nuclei. One-shot HSE06 is HSE06's energy and levels on r²SCAN+rVV10's orbitals, without self-consistency. It hasn't been checked against measurements. A search with twice the effort, from another seed, found a lower form, by over 0.02 J/m², in 3 of 34 films with an ending or moved ions that keep their phase. The largest gain was 0.09 J/m², or 8% of their mean surface energy. The records give the forms so found, but a film with no such start may have missed as much. With hydrogen on the faces, the levels depend on which of several nearly tied arrangements is lowest. In 33 of our first 94 watered films with several forms, those within 0.1 eV of each other differed by over 0.5 eV in the vacuum's step, and by up to 1.9 eV, or 30% of an ionisation energy."], "members": [{"member": "HfO2", "note": "The first empty level of the film lies so near the vacuum's that it may be a state of the vacuum. The bare film that its change counts from is only metastable, 0.44 J/m² over one that has left the phase, in r²SCAN+rVV10.", "r²SCAN+rVV10": 103.0}, {"member": "ZrO2", "note": "The first empty level of the film lies so near the vacuum's that it may be a state of the vacuum. The bare film that its change counts from is only metastable, 0.37 J/m² over one that has left the phase, in r²SCAN+rVV10.", "r²SCAN+rVV10": 105.0}, {"member": "Hf0.5Zr0.5O2", "note": "The first empty level of the film lies so near the vacuum's that it may be a state of the vacuum. The bare film that its change counts from is only metastable, 0.40 J/m² over one that has left the phase, in r²SCAN+rVV10.", "r²SCAN+rVV10": 104.0}]}]}